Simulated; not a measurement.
{"step": "CH2CC* + O* → CHCC* + OH*", "face": "Rh(211)", "about": "Part of a network of reactions for the thermal atomic layer deposition of Rh on itself. The slab was cut from the crystal at rev-vdW-DF2's lattice (a = 3.811 Å), and is 8.4 Å thick, with its lowest 50% of atoms held. It has (111) terraces three atoms wide, between (100) steps. In rev-vdW-DF2's tests of this slab with Cl, CO and an adatom, a finer k-mesh than the energies' moved an energy of adsorption by up to 0.02 eV (1.3%), a wider cell (where the site was the same) by 0.006 eV (0.4%), and more held layers by 0.03 eV (1.7%), where the percentages are of those energies' mean size. The clean slab has no moment in rev-vdW-DF2, but r²SCAN+rVV10 has a magnetic state that is 2 meV an atom lower, which isn't used.", "method": "Plane-wave PAW DFT in our DFT code. rev-vdW-DF2 made the structures and vibrations, from starts that learned potentials proposed, and r²SCAN+rVV10, optB88-vdW and RPBE are single points on those structures. optB88-vdW is close kin to rev-vdW-DF2, so their agreement shows little, and RPBE has no dispersion, so it binds large fragments too weakly. A star marks what is adsorbed. Each fragment is alone in its cell on a clean face, where a film that grows is crowded and rough. Energies are electronic, with no zero-point energy unless they say so. The slab is Rh72, with its lowest 36 atoms held, in a cell of 1.07 nm² by 25 Å, with a dipole correction. Its k-mesh is 2×2 shifted for structures and 3×3 for energies, which are extrapolated from a Gaussian smearing of 0.2 eV. Each energy had a search for lower electronic states. rev-vdW-DF2's also tested for a magnet, and the other methods have spin only where it found one. Wavenumbers are with the slab held still, so by the reduced mass the stretch of a bond to one of its atoms is too low, by up to about half where that atom is much the lighter. Reactants and products are each at their lowest found, and apart, from runs that aren't among those timed here. Atoms count as bonded within 1.22 times the sum of their covalent radii plus 0.1 Å, and hollows of different stacking aren't told apart.", "search": "The learned potential PET-MAD began 18 scans and 40 guesses with the bonds half made, and refined the lowest, which it also tried at 24 other places. Another learned potential climbed from 32 copies of the lowest tops. DFT tried 2 of the lowest paths, and a lower one may exist. Moves between sites and conformers are taken to be faster than the step. One calculator jumped between all these structures, which is the likely cause of any warning on its trajectory's energy.", "known_errors": ["Against 15 barriers of small molecules on Ru, Rh, Ir and NiAl, derived from measurements (three are those of functionals that match molecular beams, one of them RPBE), the mean absolute error was 0.41 eV (46% of the mean size) in rev-vdW-DF2, 0.50 (55%) in r²SCAN+rVV10, 0.35 (39%) in optB88-vdW and 0.16 (18%) in RPBE. On average rev-vdW-DF2 put the 7 from the gas 0.56 eV (77%) too low, the 5 splittings on the surface 0.29 eV (31%) too low and the 3 recombinations 0.28 eV (22%) too high. In rev-vdW-DF2, 29 differences between them of over 0.2 eV (0.87 on average) were 58% off, and 86% had the right sign. So rev-vdW-DF2 missed our pass mark (0.2 eV and 25%, with differences under 50% off and 85% right in sign). RPBE met it. Trends between faces are barely tested. No measured case had a halogen, a precursor or a large ligand, or was on Mo or a silicide.", "A random 162 steps were searched again on PET-MAD alone, about three times as hard and from another seed. In rev-vdW-DF2 its top was over 0.1 eV lower (about 14% of a typical barrier) in 24, and that much higher in 11. Only 10 of the lower ones were converged saddles that lead to the products, and those were at most 0.5 eV lower.", "As a test of the program alone, VASP made r²SCAN+rVV10 single points on the same structures for 1099 steps of smaller fragments without spin. Its barriers differed from our DFT code's by a mean 0.004 eV (0.6% of their mean size), and by at most 0.03."], "outcome": "The top is a saddle that was converged on DFT's forces, with a negative curvature along its mode. DFT relaxations from its two sides gave the structures before and after it. Those could stop at 0.05 eV/Å, so either may be a shelf and no true minimum.", "top_above_the_reactants_eV": {"rev-vdW-DF2": 1.26, "r²SCAN+rVV10": 1.32, "optB88-vdW": 1.35, "RPBE": 1.55, "range": "0.29 eV, 21% of their mean size (0.09 eV without RPBE)"}, "reaction_energy_eV": {"rev-vdW-DF2": 0.19, "r²SCAN+rVV10": 0.11, "optB88-vdW": 0.22, "RPBE": 0.24, "range": "0.13 eV, 68% of their mean size (0.11 eV without RPBE)", "signs": "agree"}, "rates": {"about": "By transition-state theory, at kT/h over the highest in free energy of the top and the two sides, with no tunnelling, diffusion or count of equivalent paths. Where two fragments meet, a constant is per site, and is to be multiplied by both coverages. The adsorbate's atoms vibrate harmonically on a rigid slab, with imaginary modes and those under 50 cm⁻¹ raised to that, which understates the entropy of what is loosely bound.", "°C": [200, 300, 400], "forward": {"rev-vdW-DF2_zero_point_change_to_the_top_eV": -0.18, "rev-vdW-DF2_prefactor_over_the_top_at_300_°C_per_s": "5.2e+12", "log10_rate_constant_per_s": {"rev-vdW-DF2": [1.1, 3.2, 4.6], "r²SCAN+rVV10": [0.5, 2.7, 4.2], "optB88-vdW": [0.2, 2.4, 4.0], "RPBE": [-2.0, 0.6, 2.5], "range": [3.1, 2.6, 2.1], "range_without_RPBE": [0.9, 0.8, 0.6]}}, "backward": {"rev-vdW-DF2_zero_point_change_to_the_top_eV": -0.14, "rev-vdW-DF2_prefactor_over_the_top_at_300_°C_per_s": "2.0e+12", "log10_rate_constant_per_s": {"rev-vdW-DF2": [2.3, 4.1, 5.3], "r²SCAN+rVV10": [0.9, 2.9, 4.3], "optB88-vdW": [1.7, 3.6, 4.9], "RPBE": [-0.1, 2.0, 3.6], "range": [2.4, 2.1, 1.7], "range_without_RPBE": [1.4, 1.2, 1.0]}}}, "in_rev-vdW-DF2": {"apart": {"CH2CC*": "C to 3 Rh; C to 2 Rh; C to 1 Rh", "O*": "O to 2 Rh", "CHCC*": "C to 3 Rh; C to 2 Rh (×2)", "OH*": "O to 2 Rh"}, "along_the_path": {"before": {"eV_against_the_top_on_the_structures_mesh": -0.74, "parting_C3–H4_Å": 1.1, "forming_H4–O6_Å": 2.44, "bonded": "C to 4 Rh; C to 2 Rh; C to 1 Rh; O to 2 Rh"}, "top": {"eV_against_the_top_on_the_structures_mesh": 0.0, "parting_C3–H4_Å": 1.39, "forming_H4–O6_Å": 1.24, "bonded": "C to 4 Rh; C to 2 Rh; C to 1 Rh; O to 2 Rh"}, "after": {"eV_against_the_top_on_the_structures_mesh": -0.95, "parting_C3–H4_Å": 3.12, "forming_H4–O6_Å": 0.98, "bonded": "C to 4 Rh; C to 2 Rh (×2); O to 2 Rh"}}, "at_the_top": {"bonds_to_the_slab_Å": {"C1–Rh(s)": [2.1, 2.12, 2.13, 2.21], "C2–Rh(s)": [2.06, 2.16], "C3–Rh(s)": [2.08], "O6–Rh(s)": [1.96, 2.02]}, "own_bonds_Å": {"C1–C2": 1.41, "C2–C3": 1.42, "C3–H4": 1.39, "C3–H5": 1.1, "H4–O6": 1.24}, "bader_charge_e": -1.15, "bader_charges_e": {"C1": -0.34, "C2": -0.22, "C3": -0.23, "H4": 0.39, "H5": 0.08, "O6": -0.82}, "work_function_eV": {"clean": 5.15, "with_it": 5.19}, "d_band_centre_of_the_bonded_atoms_when_clean_eV": -1.75, "largest_move_of_a_slab_atom_Å": 0.21, "wavenumbers_cm-1": "1475i 203 263 322 353 369 385 421 455 562 587 731 899 966 1101 1287 1328 2989", "structure_Å": "C1 0.00 0.00 0.18; C2 0.21 1.36 0.49; C3 -0.44 2.48 1.06; H4 -1.71 1.96 1.21; H5 -0.12 2.89 2.04; O6 -2.65 1.13 1.25; Rh(s) -0.70 1.30 -1.46; Rh(s) 1.40 -0.41 -1.36; Rh(s) -0.03 -2.09 0.04; Rh(s) -2.09 -0.43 0.10; Rh(s) 1.76 2.14 -0.62; Rh(s) -0.41 3.85 -0.51; Rh(s) -4.19 1.33 0.07"}}, "run_times": ["a search for a fragment's poses with the learned potential PET-MAD (77 atoms): 421 s on 16 vCPUs (AMD EPYC).", "a search for a step's saddles with the learned potential PET-MAD (78 atoms): 446 s on 16 vCPUs (AMD EPYC).", "rev-vdW-DF2 search for a saddle and its ends in our DFT code, with the learned potential PET-MAD choosing the steps (78 atoms): 1,790 s on 16 vCPUs (Intel Xeon).", "rev-vdW-DF2 relaxation of a slab in our DFT code (72 atoms): 34 s on 16 vCPUs (AMD EPYC).", "rev-vdW-DF2 single point on a slab in our DFT code, with a search for lower electronic states, 3 runs (72 to 78 atoms): 25 to 889 s each on 16 vCPUs (AMD EPYC, Intel Xeon).", "r²SCAN+rVV10 single point on a slab in our DFT code, with a search for lower electronic states, 2 runs (72 to 78 atoms): 122 to 365 s each on 16 vCPUs (AMD EPYC, Intel Xeon).", "optB88-vdW single point on a slab in our DFT code, with a search for lower electronic states, 2 runs (72 to 78 atoms): 38 to 48 s each on 16 vCPUs (AMD EPYC).", "RPBE single point on a slab in our DFT code, with a search for lower electronic states, 2 runs (72 to 78 atoms): 29 to 48 s each on 16 vCPUs (AMD EPYC).", "searches for saddles and their ends with a learned potential, and not DFT (78 atoms): 23 s on one shared H100.", "rev-vdW-DF2 force constants of an adsorbate by finite differences in our DFT code (78 atoms): 1,295 s on 16 vCPUs (Intel Xeon)."]}